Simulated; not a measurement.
{"material": "amorphous Sc₀.₇La₀.₃O₁.₅ on 4H-SiC", "family": "amorphous insulators on GaN and silicon carbide", "design": {"channel": "4H-SiC", "host": "Sc", "guest": "La", "share": 0.3, "nitrogen": 0}, "what": "one periodic stack of amorphous Sc₀.₇La₀.₃O₁.₅ and 4H-SiC(0001), with two interfaces", "formula": "La12Sc28C120H24O72Si120", "method": "Quenched from the melt with the learned potential PET-MAD, and partly relaxed in r²SCAN with the channel's inner planes held. The barriers use this stack's line-up, HSE06 edges for the channel, and dielectric-dependent PBE0 edges for the vibrating glass. The channel is two mirrored halves, whose backs are capped with hydrogen and face each other across a gap.", "check_against_measurements": {"summary": "Barriers for holes were compared with 18 photoemission values from three groups, mostly of simple oxides on GaN. A change of insulator within one group's values was 0.63 eV off, against 1.03 eV for predicting no change, but among the metal oxides alone it was hardly better than predicting no change. Barriers for electrons failed the same check (1.6 eV off, no better than no change), and oxynitrides, the interface's own dipole and the other properties are unchecked.", "properties": {"barrier for holes": {"bar": "missed, with an error in a change of 0.63 eV, where 0.5 was allowed and predicting no change gives 1.03", "least_change_taken_as_resolved": "0.65 eV"}}, "failed": {"barrier for electrons": "an error in a change of 1.63 eV, against a bar of 0.50 and 1.60 for predicting no change"}}, "known_limit": "Against 12 measured cases on GaN and SiC, ten of this method's conduction edges were within about 0.8 eV, as often high as low. MgO's was about 3 eV too low, and that of an oxide of Al and Ti 1.5 eV too high. So a change in the barrier for electrons between insulators was no better than predicting none.", "caveats": ["By our own rule, a cell is partly crystallised if its cations' strongest Bragg peak is over half a perfect crystal's. Glassy ones have 0.15 to 0.4 of it, and some lie between.", "The hybrid's gaps of these glasses can miss those of real films by about 2 eV either way. Silica's is 9.9 eV against a measured 8.9 (Afanas'ev and Stesmans, 2000), and MgO's barriers on GaN are 2.3 eV for holes and 0.1 for electrons, against a measured 1.2 and 2.8 (Supardan and colleagues, 2019)."], "quench_ps": 13.8, "partly_crystallised": false, "strongest_bragg_peak_of_the_cations": 0.309, "barriers_ev": {"electrons": 0.213, "holes": 2.389}, "r2scan_gap_at_one_k_point_ev": 2.352, "largest_force_left_ev_angstrom": 0.144, "structure_from_learned_potential": {"lattice_angstrom": [[9.228, 5.328, 0.0], [-9.228, 5.328, 0.0], [0.0, 0.0, 46.701]], "sites_fractional": [["Si", 0.0006, 0.5001, 0.5863], ["Si", 0.1648, 0.8355, 0.5869], ["Si", 0.997, 0.0039, 0.5891], ["Si", 0.1693, 0.3362, 0.5878], ["Si", 0.3322, 0.6683, 0.5879], ["Si", 0.3307, 0.1679, 0.587], ["Si", 0.502, 0.5074, 0.5866], ["Si", 0.6667, 0.8359, 0.587], ["Si", 0.4969, 0.0004, 0.5873], ["Si", 0.6628, 0.3337, 0.5865], ["Si", 0.834, 0.6672, 0.5855], ["Si", 0.8288, 0.1675, 0.5868], ["C", 0.166, 0.6687, 0.5737], ["C", 0.3318, 0.0012, 0.5737], ["C", 0.1646, 0.1674, 0.5741], ["C", 0.3329, 0.5035, 0.5736], ["C", 0.4987, 0.8346, 0.574], ["C", 0.4977, 0.3357, 0.5737], ["C", 0.6691, 0.6711, 0.5729], ["C", 0.8321, 0.0025, 0.5737], ["C", 0.6625, 0.1669, 0.5734], ["C", 0.8324, 0.4986, 0.5731], ["C", 0.9998, 0.8377, 0.574], ["C", 0.9997, 0.3332, 0.5739], ["Si", 0.1668, 0.667, 0.5331], ["Si", 0.3331, 0.0002, 0.533], ["Si", 0.166, 0.1666, 0.5334], ["Si", 0.333, 0.5006, 0.5332], ["Si", 0.4997, 0.8334, 0.5332], ["Si", 0.4993, 0.3336, 0.5331], ["Si", 0.667, 0.6676, 0.5327], ["Si", 0.8334, 0.0004, 0.5332], ["Si", 0.6658, 0.1664, 0.5329], ["Si", 0.8331, 0.4994, 0.5327], ["Si", 0.0002, 0.8348, 0.5332], ["Si", 0.0001, 0.3331, 0.5332], ["C", 0.1667, 0.5, 0.5195], ["C", 0.3333, 0.8333, 0.5195], ["C", 0.1667, 1.0, 0.5195], ["C", 0.3333, 0.3333, 0.5195], ["C", 0.5, 0.6667, 0.5195], ["C", 0.5, 0.1667, 0.5195], ["C", 0.6667, 0.5, 0.5195], ["C", 0.8333, 0.8333, 0.5195], ["C", 0.6667, 1.0, 0.5195], ["C", 0.8333, 0.3333, 0.5195], ["C", 0.0, 0.6667, 0.5195], ["C", 0.0, 0.1667, 0.5195], ["Si", 0.1667, 0.5, 0.479], ["Si", 0.3333, 0.8333, 0.479], ["Si", 0.1667, 1.0, 0.479], ["Si", 0.3333, 0.3333, 0.479], ["Si", 0.5, 0.6667, 0.479], ["Si", 0.5, 0.1667, 0.479], ["Si", 0.6667, 0.5, 0.479], ["Si", 0.8333, 0.8333, 0.479], ["Si", 0.6667, 1.0, 0.479], ["Si", 0.8333, 0.3333, 0.479], ["Si", 0.0, 0.6667, 0.479], ["Si", 0.0, 0.1667, 0.479], ["C", 0.1667, 0.6667, 0.4655], ["C", 0.3333, 0.0, 0.4655], ["C", 0.1667, 0.1667, 0.4655], ["C", 0.3333, 0.5, 0.4655], ["C", 0.5, 0.8333, 0.4655], ["C", 0.5, 0.3333, 0.4655], ["C", 0.6667, 0.6667, 0.4655], ["C", 0.8333, 0.0, 0.4655], ["C", 0.6667, 0.1667, 0.4655], ["C", 0.8333, 0.5, 0.4655], ["C", 0.0, 0.8333, 0.4655], ["C", 0.0, 0.3333, 0.4655], ["Si", 0.1667, 0.6667, 0.425], ["Si", 0.3333, 0.0, 0.425], ["Si", 0.1667, 0.1667, 0.425], ["Si", 0.3333, 0.5, 0.425], ["Si", 0.5, 0.8333, 0.425], ["Si", 0.5, 0.3333, 0.425], ["Si", 0.6667, 0.6667, 0.425], ["Si", 0.8333, 0.0, 0.425], ["Si", 0.6667, 0.1667, 0.425], ["Si", 0.8333, 0.5, 0.425], ["Si", 0.0, 0.8333, 0.425], ["Si", 0.0, 0.3333, 0.425], ["C", 1.0, 0.5, 0.4117], ["C", 0.1667, 0.8333, 0.4117], ["C", 0.0, 0.0, 0.4117], ["C", 0.1667, 0.3333, 0.4117], ["C", 0.3333, 0.6667, 0.4117], ["C", 0.3333, 0.1667, 0.4117], ["C", 0.5, 0.5, 0.4117], ["C", 0.6667, 0.8333, 0.4117], ["C", 0.5, 1.0, 0.4117], ["C", 0.6667, 0.3333, 0.4117], ["C", 0.8333, 0.6667, 0.4117], ["C", 0.8333, 0.1667, 0.4117], ["Si", 1.0, 0.5, 0.3711], ["Si", 0.1667, 0.8333, 0.3711], ["Si", 0.0, 0.0, 0.3711], ["Si", 0.1667, 0.3333, 0.3711], ["Si", 0.3333, 0.6667, 0.3711], ["Si", 0.3333, 0.1667, 0.3711], ["Si", 0.5, 0.5, 0.3711], ["Si", 0.6667, 0.8333, 0.3711], ["Si", 0.5, 1.0, 0.3711], ["Si", 0.6667, 0.3333, 0.3711], ["Si", 0.8333, 0.6667, 0.3711], ["Si", 0.8333, 0.1667, 0.3711], ["C", 0.1667, 0.6667, 0.3576], ["C", 0.3333, 0.0, 0.3576], ["C", 0.1667, 0.1667, 0.3576], ["C", 0.3333, 0.5, 0.3576], ["C", 0.5, 0.8333, 0.3576], ["C", 0.5, 0.3333, 0.3576], ["C", 0.6667, 0.6667, 0.3576], ["C", 0.8333, 0.0, 0.3576], ["C", 0.6667, 0.1667, 0.3576], ["C", 0.8333, 0.5, 0.3576], ["C", 0.0, 0.8333, 0.3576], ["C", 0.0, 0.3333, 0.3576], ["H", 0.1667, 0.6667, 0.3347], ["H", 0.3333, 0.0, 0.3347], ["H", 0.1667, 0.1667, 0.3347], ["H", 0.3333, 0.5, 0.3347], ["H", 0.5, 0.8333, 0.3347], ["H", 0.5, 0.3333, 0.3347], ["H", 0.6667, 0.6667, 0.3347], ["H", 0.8333, 0.0, 0.3347], ["H", 0.6667, 0.1667, 0.3347], ["H", 0.8333, 0.5, 0.3347], ["H", 0.0, 0.8333, 0.3347], ["H", 0.0, 0.3333, 0.3347], ["Si", 0.999, 0.5042, 0.9994], ["Si", 0.1681, 0.8381, 0.9998], ["Si", 0.0002, 0.0044, 0.999], ["Si", 0.167, 0.338, 0.9987], ["Si", 0.3337, 0.669, 0.9999], ["Si", 0.3374, 0.1703, 0.0005], ["Si", 0.5031, 0.504, 0.0027], ["Si", 0.6659, 0.835, 0.9998], ["Si", 0.5, 0.0013, 0.0003], ["Si", 0.6662, 0.3349, 0.9994], ["Si", 0.8319, 0.6704, 0.0001], ["Si", 0.8337, 0.1685, 0.9989], ["C", 0.1674, 0.6699, 0.0129], ["C", 0.3339, 0.0018, 0.0137], ["C", 0.1677, 0.1706, 0.0125], ["C", 0.3331, 0.5027, 0.0133], ["C", 0.4995, 0.8343, 0.0134], ["C", 0.5022, 0.3359, 0.0142], ["C", 0.669, 0.6717, 0.0146], ["C", 0.8332, 0.0017, 0.013], ["C", 0.6668, 0.1687, 0.013], ["C", 0.8324, 0.5027, 0.013], ["C", 0.0006, 0.8367, 0.0127], ["C", 0.0002, 0.3369, 0.0126], ["Si", 0.1669, 0.6672, 0.0537], ["Si", 0.3333, 0.0001, 0.054], ["Si", 0.1665, 0.1674, 0.0534], ["Si", 0.3326, 0.5003, 0.0539], ["Si", 0.4999, 0.8334, 0.0539], ["Si", 0.5006, 0.3334, 0.0543], ["Si", 0.6676, 0.668, 0.0545], ["Si", 0.8334, 0.0003, 0.0535], ["Si", 0.6668, 0.1671, 0.0536], ["Si", 0.833, 0.5002, 0.0537], ["Si", 0.0001, 0.8341, 0.0536], ["Si", 1.0, 0.3338, 0.0534], ["C", 0.1667, 0.5, 0.0673], ["C", 0.3333, 0.8333, 0.0673], ["C", 0.1667, 1.0, 0.0673], ["C", 0.3333, 0.3333, 0.0673], ["C", 0.5, 0.6667, 0.0673], ["C", 0.5, 0.1667, 0.0673], ["C", 0.6667, 0.5, 0.0673], ["C", 0.8333, 0.8333, 0.0673], ["C", 0.6667, 1.0, 0.0673], ["C", 0.8333, 0.3333, 0.0673], ["C", 0.0, 0.6667, 0.0673], ["C", 0.0, 0.1667, 0.0673], ["Si", 0.1667, 0.5, 0.1078], ["Si", 0.3333, 0.8333, 0.1078], ["Si", 0.1667, 1.0, 0.1078], ["Si", 0.3333, 0.3333, 0.1078], ["Si", 0.5, 0.6667, 0.1078], ["Si", 0.5, 0.1667, 0.1078], ["Si", 0.6667, 0.5, 0.1078], ["Si", 0.8333, 0.8333, 0.1078], ["Si", 0.6667, 1.0, 0.1078], ["Si", 0.8333, 0.3333, 0.1078], ["Si", 0.0, 0.6667, 0.1078], ["Si", 0.0, 0.1667, 0.1078], ["C", 0.1667, 0.6667, 0.1213], ["C", 0.3333, 0.0, 0.1213], ["C", 0.1667, 0.1667, 0.1213], ["C", 0.3333, 0.5, 0.1213], ["C", 0.5, 0.8333, 0.1213], ["C", 0.5, 0.3333, 0.1213], ["C", 0.6667, 0.6667, 0.1213], ["C", 0.8333, 0.0, 0.1213], ["C", 0.6667, 0.1667, 0.1213], ["C", 0.8333, 0.5, 0.1213], ["C", 0.0, 0.8333, 0.1213], ["C", 0.0, 0.3333, 0.1213], ["Si", 0.1667, 0.6667, 0.1618], ["Si", 0.3333, 0.0, 0.1618], ["Si", 0.1667, 0.1667, 0.1618], ["Si", 0.3333, 0.5, 0.1618], ["Si", 0.5, 0.8333, 0.1618], ["Si", 0.5, 0.3333, 0.1618], ["Si", 0.6667, 0.6667, 0.1618], ["Si", 0.8333, 0.0, 0.1618], ["Si", 0.6667, 0.1667, 0.1618], ["Si", 0.8333, 0.5, 0.1618], ["Si", 0.0, 0.8333, 0.1618], ["Si", 0.0, 0.3333, 0.1618], ["C", 1.0, 0.5, 0.1751], ["C", 0.1667, 0.8333, 0.1751], ["C", 0.0, 0.0, 0.1751], ["C", 0.1667, 0.3333, 0.1751], ["C", 0.3333, 0.6667, 0.1751], ["C", 0.3333, 0.1667, 0.1751], ["C", 0.5, 0.5, 0.1751], ["C", 0.6667, 0.8333, 0.1751], ["C", 0.5, 1.0, 0.1751], ["C", 0.6667, 0.3333, 0.1751], ["C", 0.8333, 0.6667, 0.1751], ["C", 0.8333, 0.1667, 0.1751], ["Si", 1.0, 0.5, 0.2157], ["Si", 0.1667, 0.8333, 0.2157], ["Si", 0.0, 0.0, 0.2157], ["Si", 0.1667, 0.3333, 0.2157], ["Si", 0.3333, 0.6667, 0.2157], ["Si", 0.3333, 0.1667, 0.2157], ["Si", 0.5, 0.5, 0.2157], ["Si", 0.6667, 0.8333, 0.2157], ["Si", 0.5, 1.0, 0.2157], ["Si", 0.6667, 0.3333, 0.2157], ["Si", 0.8333, 0.6667, 0.2157], ["Si", 0.8333, 0.1667, 0.2157], ["C", 0.1667, 0.6667, 0.2292], ["C", 0.3333, 0.0, 0.2292], ["C", 0.1667, 0.1667, 0.2292], ["C", 0.3333, 0.5, 0.2292], ["C", 0.5, 0.8333, 0.2292], ["C", 0.5, 0.3333, 0.2292], ["C", 0.6667, 0.6667, 0.2292], ["C", 0.8333, 0.0, 0.2292], ["C", 0.6667, 0.1667, 0.2292], ["C", 0.8333, 0.5, 0.2292], ["C", 0.0, 0.8333, 0.2292], ["C", 0.0, 0.3333, 0.2292], ["H", 0.1667, 0.6667, 0.2521], ["H", 0.3333, 0.0, 0.2521], ["H", 0.1667, 0.1667, 0.2521], ["H", 0.3333, 0.5, 0.2521], ["H", 0.5, 0.8333, 0.2521], ["H", 0.5, 0.3333, 0.2521], ["H", 0.6667, 0.6667, 0.2521], ["H", 0.8333, 0.0, 0.2521], ["H", 0.6667, 0.1667, 0.2521], ["H", 0.8333, 0.5, 0.2521], ["H", 0.0, 0.8333, 0.2521], ["H", 0.0, 0.3333, 0.2521], ["Sc", 0.1022, 0.4605, 0.9348], ["Sc", 0.7097, 0.6413, 0.8341], ["O", 0.6288, 0.0048, 0.6743], ["O", 0.4857, 0.1632, 0.6731], ["Sc", 0.9594, 0.2159, 0.8889], ["O", 0.5107, 0.5229, 0.6208], ["O", 0.3028, 0.3719, 0.75], ["O", 0.5331, 0.5843, 0.8567], ["Sc", 0.6527, 0.4879, 0.9396], ["Sc", 0.1459, 0.0153, 0.7901], ["Sc", 0.077, 0.4131, 0.8292], ["O", 0.6343, 0.0321, 0.7341], ["Sc", 0.7863, 0.1857, 0.7604], ["La", 0.4705, 0.3134, 0.7714], ["Sc", 0.7552, 0.6947, 0.7651], ["O", 0.9991, 0.0073, 0.9638], ["O", 0.9299, 0.8782, 0.783], ["O", 0.9758, 0.2285, 0.7421], ["Sc", 0.6521, 0.1698, 0.6506], ["O", 0.6845, 0.803, 0.7395], ["O", 0.9385, 0.3537, 0.7931], ["O", 0.6578, 0.8252, 0.9646], ["O", 0.7075, 0.323, 0.7576], ["O", 0.1132, 0.1884, 0.7954], ["La", 0.4436, 0.575, 0.7179], ["O", 0.382, 0.6361, 0.9016], ["O", 0.6857, 0.0317, 0.7898], ["O", 0.9848, 0.209, 0.8471], ["O", 0.3373, 0.6714, 0.9635], ["O", 0.4936, 0.9924, 0.9652], ["O", 0.6633, 0.3368, 0.9639], ["O", 0.396, 0.759, 0.7379], ["Sc", 0.8485, 0.4574, 0.8804], ["O", 0.8171, 0.1689, 0.6219], ["O", 0.8093, 0.0336, 0.907], ["O", 0.591, 0.7482, 0.6807], ["O", 0.6614, 0.333, 0.622], ["O", 0.5192, 0.517, 0.9683], ["O", 0.9937, 0.8731, 0.912], ["Sc", 0.0021, 0.8409, 0.8681], ["O", 0.2301, 0.5349, 0.7979], ["Sc", 0.3612, 0.4384, 0.8843], ["La", 0.9978, 0.2264, 0.6545], ["La", 0.2093, 0.1703, 0.9325], ["O", 0.3279, 0.828, 0.6708], ["O", 0.0679, 0.9868, 0.8356], ["O", 0.916, 0.3493, 0.9101], ["Sc", 0.834, 0.4949, 0.6455], ["O", 0.2112, 0.008, 0.688], ["O", 0.0064, 0.5054, 0.6219], ["Sc", 0.3352, 0.8412, 0.9399], ["Sc", 0.4873, 0.6367, 0.9393], ["O", 0.1555, 0.3308, 0.906], ["O", 0.6989, 0.5234, 0.7985], ["Sc", 0.8285, 0.8965, 0.9346], ["O", 0.6616, 0.2657, 0.8786], ["O", 0.2759, 0.0748, 0.754], ["O", 0.4275, 0.7739, 0.85], ["Sc", 0.1309, 0.353, 0.7707], ["Sc", 0.7148, 0.9432, 0.7048], ["La", 0.8202, 0.7997, 0.655], ["Sc", 0.2445, 0.7059, 0.8771], ["O", 0.6631, 0.7263, 0.9142], ["O", 0.1999, 0.8605, 0.8679], ["O", 0.864, 0.6305, 0.855], ["O", 0.1533, 0.6701, 0.9179], ["O", 0.5944, 0.7154, 0.7971], ["O", 0.8399, 0.6592, 0.6203], ["Sc", 0.994, 0.7034, 0.9365], ["O", 0.7746, 0.8377, 0.8534], ["O", 0.8271, 0.6721, 0.9644], ["O", 0.0025, 0.519, 0.9644], ["O", 0.347, 0.1664, 0.8151], ["O", 0.664, 0.8357, 0.6223], ["O", 0.1755, 0.3363, 0.6226], ["Sc", 0.4087, 0.6206, 0.8227], ["O", 0.8301, 0.1654, 0.9644], ["O", 0.4641, 0.4296, 0.9185], ["O", 0.9841, 0.0056, 0.6242], ["La", 0.8547, 0.0038, 0.8158], ["O", 0.9908, 0.6303, 0.6736], ["Sc", 0.3051, 0.0078, 0.6508], ["O", 0.9, 0.623, 0.7533], ["La", 0.7961, 0.4796, 0.7115], ["O", 0.1697, 0.3486, 0.9634], ["O", 0.2658, 0.4206, 0.8436], ["O", 0.8237, 0.5495, 0.9143], ["La", 0.4271, 0.0874, 0.8635], ["O", 0.3298, 0.6767, 0.6233], ["La", 0.3933, 0.9634, 0.7129], ["Sc", 0.1569, 0.6778, 0.6476], ["O", 0.4458, 0.9548, 0.9056], ["O", 0.3489, 0.1725, 0.966], ["La", 0.143, 0.1413, 0.7168], ["O", 0.2643, 0.3467, 0.6884], ["O", 0.8227, 0.3282, 0.6719], ["O", 0.3035, 0.2104, 0.8766], ["O", 0.4929, 0.999, 0.623], ["La", 0.6745, 0.1544, 0.93], ["Sc", 0.5058, 0.8264, 0.6493], ["Sc", 0.5925, 0.7772, 0.8784], ["O", 0.1715, 0.8404, 0.9641], ["La", 0.4444, 0.3644, 0.6554], ["O", 0.3287, 0.1624, 0.6223], ["Sc", 0.5662, 0.855, 0.7645], ["Sc", 0.2053, 0.2047, 0.8385], ["O", 0.06, 0.5245, 0.8607], ["Sc", 0.8496, 0.4815, 0.7834], ["O", 0.9128, 0.0196, 0.6878], ["O", 0.1678, 0.8378, 0.6226], ["O", 0.6069, 0.5132, 0.7385], ["O", 0.6936, 0.526, 0.6732]]}, "structure_after_r2scan": {"lattice_angstrom": [[9.228, 5.328, 0.0], [-9.228, 5.328, 0.0], [0.0, 0.0, 46.701]], "sites_fractional": [["Si", 0.0003, 0.4971, 0.586], ["Si", 0.1645, 0.8322, 0.5866], ["Si", 0.9969, 0.0003, 0.5887], ["Si", 0.1689, 0.3328, 0.5875], ["Si", 0.332, 0.6646, 0.5875], ["Si", 0.3305, 0.1642, 0.5869], ["Si", 0.5012, 0.5035, 0.5865], ["Si", 0.6671, 0.8325, 0.5869], ["Si", 0.4973, 0.9968, 0.5872], ["Si", 0.6624, 0.3299, 0.5865], ["Si", 0.8333, 0.6633, 0.5853], ["Si", 0.8292, 0.1644, 0.5867], ["C", 0.166, 0.6659, 0.5735], ["C", 0.332, 0.9982, 0.5737], ["C", 0.1648, 0.1644, 0.574], ["C", 0.3327, 0.5001, 0.5735], ["C", 0.499, 0.8315, 0.574], ["C", 0.4976, 0.3326, 0.5737], ["C", 0.6685, 0.6676, 0.5729], ["C", 0.8321, 0.9997, 0.5736], ["C", 0.6629, 0.164, 0.5734], ["C", 0.8319, 0.4956, 0.573], ["C", 0.9993, 0.8342, 0.5739], ["C", 0.9996, 0.3305, 0.5738], ["Si", 0.1667, 0.6665, 0.533], ["Si", 0.3331, 0.9996, 0.5331], ["Si", 0.1659, 0.166, 0.5334], ["Si", 0.333, 0.5, 0.5331], ["Si", 0.4998, 0.8329, 0.5332], ["Si", 0.4993, 0.3331, 0.5331], ["Si", 0.667, 0.6671, 0.5328], ["Si", 0.8334, 0.9999, 0.5332], ["Si", 0.6657, 0.1659, 0.533], ["Si", 0.8329, 0.4988, 0.5327], ["Si", 0.0001, 0.8342, 0.5332], ["Si", 0.0, 0.3326, 0.5331], ["C", 0.1667, 0.5, 0.5195], ["C", 0.3333, 0.8333, 0.5195], ["C", 0.1667, 1.0, 0.5195], ["C", 0.3333, 0.3333, 0.5195], ["C", 0.5, 0.6667, 0.5195], ["C", 0.5, 0.1667, 0.5195], ["C", 0.6667, 0.5, 0.5195], ["C", 0.8333, 0.8333, 0.5195], ["C", 0.6667, 1.0, 0.5195], ["C", 0.8333, 0.3333, 0.5195], ["C", 0.0, 0.6667, 0.5195], ["C", 0.0, 0.1667, 0.5195], ["Si", 0.1667, 0.5, 0.479], ["Si", 0.3333, 0.8333, 0.479], ["Si", 0.1667, 1.0, 0.479], ["Si", 0.3333, 0.3333, 0.479], ["Si", 0.5, 0.6667, 0.479], ["Si", 0.5, 0.1667, 0.479], ["Si", 0.6667, 0.5, 0.479], ["Si", 0.8333, 0.8333, 0.479], ["Si", 0.6667, 1.0, 0.479], ["Si", 0.8333, 0.3333, 0.479], ["Si", 0.0, 0.6667, 0.479], ["Si", 0.0, 0.1667, 0.479], ["C", 0.1667, 0.6667, 0.4655], ["C", 0.3333, 0.0, 0.4655], ["C", 0.1667, 0.1667, 0.4655], ["C", 0.3333, 0.5, 0.4655], ["C", 0.5, 0.8333, 0.4655], ["C", 0.5, 0.3333, 0.4655], ["C", 0.6667, 0.6667, 0.4655], ["C", 0.8333, 0.0, 0.4655], ["C", 0.6667, 0.1667, 0.4655], ["C", 0.8333, 0.5, 0.4655], ["C", 0.0, 0.8333, 0.4655], ["C", 0.0, 0.3333, 0.4655], ["Si", 0.1667, 0.6667, 0.425], ["Si", 0.3333, 0.0, 0.425], ["Si", 0.1667, 0.1667, 0.425], ["Si", 0.3333, 0.5, 0.425], ["Si", 0.5, 0.8333, 0.425], ["Si", 0.5, 0.3333, 0.425], ["Si", 0.6667, 0.6667, 0.425], ["Si", 0.8333, 0.0, 0.425], ["Si", 0.6667, 0.1667, 0.425], ["Si", 0.8333, 0.5, 0.425], ["Si", 0.0, 0.8333, 0.425], ["Si", 0.0, 0.3333, 0.425], ["C", 1.0, 0.5, 0.4117], ["C", 0.1667, 0.8333, 0.4117], ["C", 0.0, 0.0, 0.4117], ["C", 0.1667, 0.3333, 0.4117], ["C", 0.3333, 0.6667, 0.4117], ["C", 0.3333, 0.1667, 0.4117], ["C", 0.5, 0.5, 0.4117], ["C", 0.6667, 0.8333, 0.4117], ["C", 0.5, 1.0, 0.4117], ["C", 0.6667, 0.3333, 0.4117], ["C", 0.8333, 0.6667, 0.4117], ["C", 0.8333, 0.1667, 0.4117], ["Si", 1.0, 0.5, 0.3711], ["Si", 0.1667, 0.8333, 0.3711], ["Si", 0.0, 0.0, 0.3711], ["Si", 0.1667, 0.3333, 0.3711], ["Si", 0.3333, 0.6667, 0.3711], ["Si", 0.3333, 0.1667, 0.3711], ["Si", 0.5, 0.5, 0.3711], ["Si", 0.6667, 0.8333, 0.3711], ["Si", 0.5, 1.0, 0.3711], ["Si", 0.6667, 0.3333, 0.3711], ["Si", 0.8333, 0.6667, 0.3711], ["Si", 0.8333, 0.1667, 0.3711], ["C", 0.1667, 0.6667, 0.3576], ["C", 0.3333, 0.0, 0.3576], ["C", 0.1667, 0.1667, 0.3576], ["C", 0.3333, 0.5, 0.3576], ["C", 0.5, 0.8333, 0.3576], ["C", 0.5, 0.3333, 0.3576], ["C", 0.6667, 0.6667, 0.3576], ["C", 0.8333, 0.0, 0.3576], ["C", 0.6667, 0.1667, 0.3576], ["C", 0.8333, 0.5, 0.3576], ["C", 0.0, 0.8333, 0.3576], ["C", 0.0, 0.3333, 0.3576], ["H", 0.1667, 0.6667, 0.3347], ["H", 0.3333, 0.0, 0.3347], ["H", 0.1667, 0.1667, 0.3347], ["H", 0.3333, 0.5, 0.3347], ["H", 0.5, 0.8333, 0.3347], ["H", 0.5, 0.3333, 0.3347], ["H", 0.6667, 0.6667, 0.3347], ["H", 0.8333, 0.0, 0.3347], ["H", 0.6667, 0.1667, 0.3347], ["H", 0.8333, 0.5, 0.3347], ["H", 0.0, 0.8333, 0.3347], ["H", 0.0, 0.3333, 0.3347], ["Si", 0.9998, 0.5011, 0.9995], ["Si", 0.1674, 0.8356, 0.0001], ["Si", 0.0002, 0.0017, 0.9991], ["Si", 0.168, 0.3351, 0.9991], ["Si", 0.3344, 0.6678, 0.0007], ["Si", 0.3373, 0.1671, 0.0008], ["Si", 0.5026, 0.5003, 0.0019], ["Si", 0.6665, 0.8337, 0.9999], ["Si", 0.5001, 0.9993, 0.0007], ["Si", 0.6664, 0.3328, 0.999], ["Si", 0.833, 0.6684, 0.9997], ["Si", 0.8349, 0.1676, 0.9991], ["C", 0.1672, 0.6679, 0.0131], ["C", 0.3337, 0.9992, 0.0139], ["C", 0.1678, 0.1678, 0.0126], ["C", 0.3343, 0.5009, 0.0133], ["C", 0.5007, 0.8332, 0.0137], ["C", 0.5022, 0.3339, 0.014], ["C", 0.6686, 0.6688, 0.0139], ["C", 0.8337, 0.0004, 0.0128], ["C", 0.6672, 0.1673, 0.0129], ["C", 0.8331, 0.5009, 0.0126], ["C", 0.0004, 0.8347, 0.0127], ["C", 0.0013, 0.335, 0.0128], ["Si", 0.1668, 0.6668, 0.0538], ["Si", 0.3332, 0.9995, 0.0541], ["Si", 0.1664, 0.1668, 0.0535], ["Si", 0.333, 0.4999, 0.0539], ["Si", 0.5002, 0.8332, 0.054], ["Si", 0.5007, 0.3333, 0.0541], ["Si", 0.6675, 0.6674, 0.0541], ["Si", 0.8333, 0.9999, 0.0535], ["Si", 0.6668, 0.167, 0.0535], ["Si", 0.8329, 0.4999, 0.0535], ["Si", 0.9999, 0.8335, 0.0536], ["Si", 0.0002, 0.3335, 0.0534], ["C", 0.1667, 0.5, 0.0673], ["C", 0.3333, 0.8333, 0.0673], ["C", 0.1667, 1.0, 0.0673], ["C", 0.3333, 0.3333, 0.0673], ["C", 0.5, 0.6667, 0.0673], ["C", 0.5, 0.1667, 0.0673], ["C", 0.6667, 0.5, 0.0673], ["C", 0.8333, 0.8333, 0.0673], ["C", 0.6667, 1.0, 0.0673], ["C", 0.8333, 0.3333, 0.0673], ["C", 0.0, 0.6667, 0.0673], ["C", 0.0, 0.1667, 0.0673], ["Si", 0.1667, 0.5, 0.1078], ["Si", 0.3333, 0.8333, 0.1078], ["Si", 0.1667, 1.0, 0.1078], ["Si", 0.3333, 0.3333, 0.1078], ["Si", 0.5, 0.6667, 0.1078], ["Si", 0.5, 0.1667, 0.1078], ["Si", 0.6667, 0.5, 0.1078], ["Si", 0.8333, 0.8333, 0.1078], ["Si", 0.6667, 1.0, 0.1078], ["Si", 0.8333, 0.3333, 0.1078], ["Si", 0.0, 0.6667, 0.1078], ["Si", 0.0, 0.1667, 0.1078], ["C", 0.1667, 0.6667, 0.1213], ["C", 0.3333, 0.0, 0.1213], ["C", 0.1667, 0.1667, 0.1213], ["C", 0.3333, 0.5, 0.1213], ["C", 0.5, 0.8333, 0.1213], ["C", 0.5, 0.3333, 0.1213], ["C", 0.6667, 0.6667, 0.1213], ["C", 0.8333, 0.0, 0.1213], ["C", 0.6667, 0.1667, 0.1213], ["C", 0.8333, 0.5, 0.1213], ["C", 0.0, 0.8333, 0.1213], ["C", 0.0, 0.3333, 0.1213], ["Si", 0.1667, 0.6667, 0.1618], ["Si", 0.3333, 0.0, 0.1618], ["Si", 0.1667, 0.1667, 0.1618], ["Si", 0.3333, 0.5, 0.1618], ["Si", 0.5, 0.8333, 0.1618], ["Si", 0.5, 0.3333, 0.1618], ["Si", 0.6667, 0.6667, 0.1618], ["Si", 0.8333, 0.0, 0.1618], ["Si", 0.6667, 0.1667, 0.1618], ["Si", 0.8333, 0.5, 0.1618], ["Si", 0.0, 0.8333, 0.1618], ["Si", 0.0, 0.3333, 0.1618], ["C", 1.0, 0.5, 0.1751], ["C", 0.1667, 0.8333, 0.1751], ["C", 0.0, 0.0, 0.1751], ["C", 0.1667, 0.3333, 0.1751], ["C", 0.3333, 0.6667, 0.1751], ["C", 0.3333, 0.1667, 0.1751], ["C", 0.5, 0.5, 0.1751], ["C", 0.6667, 0.8333, 0.1751], ["C", 0.5, 1.0, 0.1751], ["C", 0.6667, 0.3333, 0.1751], ["C", 0.8333, 0.6667, 0.1751], ["C", 0.8333, 0.1667, 0.1751], ["Si", 1.0, 0.5, 0.2157], ["Si", 0.1667, 0.8333, 0.2157], ["Si", 0.0, 0.0, 0.2157], ["Si", 0.1667, 0.3333, 0.2157], ["Si", 0.3333, 0.6667, 0.2157], ["Si", 0.3333, 0.1667, 0.2157], ["Si", 0.5, 0.5, 0.2157], ["Si", 0.6667, 0.8333, 0.2157], ["Si", 0.5, 1.0, 0.2157], ["Si", 0.6667, 0.3333, 0.2157], ["Si", 0.8333, 0.6667, 0.2157], ["Si", 0.8333, 0.1667, 0.2157], ["C", 0.1667, 0.6667, 0.2292], ["C", 0.3333, 0.0, 0.2292], ["C", 0.1667, 0.1667, 0.2292], ["C", 0.3333, 0.5, 0.2292], ["C", 0.5, 0.8333, 0.2292], ["C", 0.5, 0.3333, 0.2292], ["C", 0.6667, 0.6667, 0.2292], ["C", 0.8333, 0.0, 0.2292], ["C", 0.6667, 0.1667, 0.2292], ["C", 0.8333, 0.5, 0.2292], ["C", 0.0, 0.8333, 0.2292], ["C", 0.0, 0.3333, 0.2292], ["H", 0.1667, 0.6667, 0.2521], ["H", 0.3333, 0.0, 0.2521], ["H", 0.1667, 0.1667, 0.2521], ["H", 0.3333, 0.5, 0.2521], ["H", 0.5, 0.8333, 0.2521], ["H", 0.5, 0.3333, 0.2521], ["H", 0.6667, 0.6667, 0.2521], ["H", 0.8333, 0.0, 0.2521], ["H", 0.6667, 0.1667, 0.2521], ["H", 0.8333, 0.5, 0.2521], ["H", 0.0, 0.8333, 0.2521], ["H", 0.0, 0.3333, 0.2521], ["Sc", 0.0973, 0.4375, 0.9356], ["Sc", 0.7159, 0.6143, 0.8347], ["O", 0.6267, 0.9946, 0.6749], ["O", 0.4864, 0.1537, 0.673], ["Sc", 0.9554, 0.188, 0.8896], ["O", 0.5091, 0.5167, 0.6209], ["O", 0.3054, 0.3528, 0.7502], ["O", 0.5385, 0.5536, 0.8574], ["Sc", 0.6493, 0.4808, 0.9375], ["Sc", 0.1486, 0.9946, 0.7898], ["Sc", 0.0823, 0.3881, 0.8301], ["O", 0.6342, 0.0142, 0.735], ["Sc", 0.7893, 0.1666, 0.761], ["La", 0.4742, 0.2937, 0.7709], ["Sc", 0.755, 0.6747, 0.7655], ["O", 0.9977, 0.9997, 0.9637], ["O", 0.9315, 0.8559, 0.7835], ["O", 0.9778, 0.2103, 0.7428], ["Sc", 0.6532, 0.1608, 0.6506], ["O", 0.6894, 0.7874, 0.7396], ["O", 0.9435, 0.3362, 0.7937], ["O", 0.6586, 0.8223, 0.9644], ["O", 0.7126, 0.3054, 0.7576], ["O", 0.1125, 0.1654, 0.7955], ["La", 0.4465, 0.5586, 0.7176], ["O", 0.3893, 0.6121, 0.9027], ["O", 0.6925, 0.0108, 0.7902], ["O", 0.9887, 0.1827, 0.8479], ["O", 0.3403, 0.6721, 0.9645], ["O", 0.4928, 0.9872, 0.9656], ["O", 0.6644, 0.3339, 0.9636], ["O", 0.3998, 0.739, 0.7377], ["Sc", 0.8549, 0.4358, 0.8803], ["O", 0.8182, 0.1642, 0.6218], ["O", 0.8044, 0.0039, 0.9074], ["O", 0.5906, 0.7379, 0.6805], ["O", 0.66, 0.3257, 0.6221], ["O", 0.5134, 0.5072, 0.9669], ["O", 0.9999, 0.8542, 0.9118], ["Sc", 0.0101, 0.8176, 0.8678], ["O", 0.2368, 0.5112, 0.7992], ["Sc", 0.3613, 0.4096, 0.8857], ["La", 0.9996, 0.219, 0.6541], ["La", 0.2085, 0.1425, 0.9321], ["O", 0.3276, 0.8188, 0.6702], ["O", 0.0708, 0.96, 0.8348], ["O", 0.9167, 0.3271, 0.9102], ["Sc", 0.833, 0.4875, 0.6452], ["O", 0.2108, 0.9953, 0.6876], ["O", 0.005, 0.5008, 0.6215], ["Sc", 0.3312, 0.8362, 0.9412], ["Sc", 0.4905, 0.6421, 0.9421], ["O", 0.1533, 0.3048, 0.9063], ["O", 0.6994, 0.4997, 0.7984], ["Sc", 0.8331, 0.8715, 0.9352], ["O", 0.6722, 0.2433, 0.8767], ["O", 0.2786, 0.0566, 0.7534], ["O", 0.4374, 0.7468, 0.8516], ["Sc", 0.1336, 0.3327, 0.7712], ["Sc", 0.7129, 0.9282, 0.7049], ["La", 0.824, 0.7948, 0.6544], ["Sc", 0.2497, 0.6808, 0.8778], ["O", 0.6633, 0.6905, 0.9165], ["O", 0.205, 0.8321, 0.8663], ["O", 0.8747, 0.6069, 0.8541], ["O", 0.1582, 0.6533, 0.9182], ["O", 0.5993, 0.6948, 0.7971], ["O", 0.8383, 0.6524, 0.6202], ["Sc", 0.9936, 0.68, 0.9371], ["O", 0.7805, 0.8087, 0.8543], ["O", 0.8313, 0.6714, 0.9637], ["O", 0.0044, 0.5114, 0.9642], ["O", 0.3479, 0.1441, 0.8144], ["O", 0.6659, 0.831, 0.6222], ["O", 0.1735, 0.3319, 0.6224], ["Sc", 0.4153, 0.5945, 0.8236], ["O", 0.8353, 0.1686, 0.9645], ["O", 0.4637, 0.3785, 0.9165], ["O", 0.9846, 0.9998, 0.624], ["La", 0.8565, 0.9772, 0.8164], ["O", 0.9907, 0.6234, 0.6732], ["Sc", 0.3071, 0.9995, 0.6503], ["O", 0.9036, 0.6057, 0.7537], ["La", 0.8015, 0.4691, 0.711], ["O", 0.1721, 0.3424, 0.9638], ["O", 0.2715, 0.3946, 0.8442], ["O", 0.826, 0.5283, 0.914], ["La", 0.4314, 0.0662, 0.8638], ["O", 0.3292, 0.6714, 0.6229], ["La", 0.3942, 0.9484, 0.7125], ["Sc", 0.1565, 0.6704, 0.6467], ["O", 0.4423, 0.9486, 0.907], ["O", 0.3483, 0.1632, 0.9664], ["La", 0.1449, 0.1273, 0.7163], ["O", 0.2656, 0.3355, 0.6884], ["O", 0.8245, 0.3208, 0.6719], ["O", 0.2948, 0.1749, 0.8765], ["O", 0.4937, 0.9928, 0.6231], ["La", 0.6749, 0.147, 0.9311], ["Sc", 0.5061, 0.817, 0.6489], ["Sc", 0.5987, 0.744, 0.8793], ["O", 0.1678, 0.8336, 0.9642], ["La", 0.4476, 0.3565, 0.6546], ["O", 0.3297, 0.1564, 0.6223], ["Sc", 0.5688, 0.8359, 0.7645], ["Sc", 0.2067, 0.1786, 0.8385], ["O", 0.0682, 0.4992, 0.8618], ["Sc", 0.8532, 0.4624, 0.7834], ["O", 0.9121, 0.0076, 0.688], ["O", 0.1671, 0.8317, 0.6224], ["O", 0.6084, 0.496, 0.7387], ["O", 0.6935, 0.5154, 0.6735]]}, "definitions": "The barrier for holes is the channel's valence edge less the insulator's, and that for electrons is the insulator's conduction edge less the channel's. By our own rule, the glass's valence edge passes over one filled level for every 20 anions, which in oxides usually puts it 0.2 to 0.7 eV under the highest, and with nitrogen can put it further. Its conduction edge passes over up to as many empty levels that are spread over fewer than ten atoms.", "run_times": ["r²SCAN and HSE06 on the channel's crystal (8 atoms): 8 s on 16 vCPUs (Intel Xeon).", "melt, quench and vibrations of the glass with PET-MAD, 6 runs (100 atoms): 1,862 to 2,457 s each on 4 vCPUs (AMD EPYC).", "r²SCAN relaxation of the glass in the DFT code, 6 runs (100 atoms): 125 to 607 s each on 16 vCPUs (AMD EPYC, Intel Xeon).", "levels of the glass in the DFT code, once with HSE06 and twice with dielectric-dependent PBE0, 6 runs (100 atoms): 281 to 528 s each on 16 vCPUs (AMD EPYC).", "melt and quench of the insulator on the channel with PET-MAD, 10 runs (280 atoms): 699 to 2,310 s each on 16 vCPUs (AMD EPYC, Intel Xeon).", "r²SCAN relaxation of the stack in the DFT code, 10 runs (376 atoms): 178 to 380 s each on 16 vCPUs (AMD EPYC, Intel Xeon)."]}